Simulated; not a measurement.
{"conductor": "MoP (WC type)", "boundary": "(50-52) twin boundary", "disorientation_deg": 39, "series": ["The resistance of grain boundaries in MoP (WC type): twins by 180° on planes through [1-210]", "The resistance of the (50-52) twin boundary in WC type conductors"], "method": "Landauer transmission at zero bias between two semi-infinite perfect crystals, from plane-wave PAW DFT in our DFT code, in r²SCAN, PBEsol and LAK (the meta-GGA of Lebeda, Aschebrock and Kümmel), all on one structure. The junction's potential comes from a slab of 186 atoms, with about 15 Å or more of each crystal, k-points that span 57 Å or more, Fermi–Dirac occupations at 300 K and no search for lower electronic states. Each crystal's potential comes from a bulk run of its own. The plane waves fade out smoothly around 450 eV in r²SCAN, 300 eV in PBEsol and 570 eV in LAK. The conductance per area, G, is averaged over the electrons' energies at 300 K, with the atoms at rest, and is summed over 246 inequivalent k-points in r²SCAN, which the program refined. With G₁ and G₂ the perfect crystals' ballistic conductances, the specific resistance is 1/G − (1/G₁ + 1/G₂)/2, a formula that takes the arriving electrons' directions to be randomised. 1 fΩ m² is 10⁻¹⁵ Ω m². In r²SCAN, PBEsol and LAK we left out the program's second self-consistent run, at 300 K and on refined k-points.", "structure_found_by": "The clean boundary is flat, ordered and at 0 K. 3,951 trials on interatomic potentials, ranked by the learned potential PET-MAD, proposed its forms, at the crystal's own composition. r²SCAN relaxed the best in a periodic bicrystal, whose boundaries are about 13 Å apart, and this is the lowest that ended soundly, or the simplest that ties with it. It was then set between two perfect crystals at r²SCAN's lattice, which were held at the offset of that bicrystal's grains, and r²SCAN relaxed the 19 Å between them again, in a slab with about 7 Å or more of each.", "tests": "On 15 ordered grain boundaries in 11 conductors, 25 Å of each crystal in the slab changed the resistance by at most 0.5%. Relaxing a region about 10 Å thicker around each of those boundaries changed its resistance by at most 2%. As a second code, SIESTA with TBtrans repeated 200 of our smaller ordered boundaries in PBEsol, on the same structures and by the same formula. Of those, 95 had a guest, and 183 were drawn at random. It gave no result on 2 more. Our DFT code's whole resistance differed from SIESTA's by a median 1.3%, and by at most 20%.", "lab_check": "We found no usable measurement of the resistance of a boundary or fault in such a compound. On elemental metals' clean boundaries this method missed its lab check, as in earlier studies, since real polycrystals resisted up to several times as much.", "doubts": ["Some of these results are doubtful; see the notes after them."], "results": {"r²SCAN": {"specific_resistance_fOhm_m2": 2.86, "conductance_per_fOhm_m2": 0.2241, "perfect_crystal's_ballistic_conductance_per_fOhm_m2": 0.626, "percent_of_channels_reflected": 64.2, "program's_estimate_of_the_k_sum's_error_in_the_conductance_percent": 0.7}, "PBEsol": {"specific_resistance_fOhm_m2": 2.71, "conductance_per_fOhm_m2": 0.2342, "perfect_crystal's_ballistic_conductance_per_fOhm_m2": 0.643, "percent_of_channels_reflected": 63.6, "program's_estimate_of_the_k_sum's_error_in_the_conductance_percent": 0.8}, "LAK": {"specific_resistance_fOhm_m2": 3.0, "conductance_per_fOhm_m2": 0.2153, "perfect_crystal's_ballistic_conductance_per_fOhm_m2": 0.609, "percent_of_channels_reflected": 64.6, "program's_estimate_of_the_k_sum's_error_in_the_conductance_percent": 0.7}}, "range_across_methods_as_percent_of_their_mean": 10.0, "resistivity_that_one_such_boundary_across_a_line_every_10_nm_would_add_uOhm_cm": {"r²SCAN": 28.6, "PBEsol": 27.1, "LAK": 30.0}, "copper_calculated_likewise": {"boundary": "Σ5 (210)[001] symmetric tilt boundary", "specific_resistance_fOhm_m2": {"r²SCAN": 0.142, "PBEsol": 0.14, "LAK": 0.146}, "this_boundary's_over_that": {"r²SCAN": 20, "PBEsol": 19, "LAK": 21}}, "the_boundary": {"about": "In r²SCAN, for the clean boundary in the periodic bicrystal. A bond joins unlike atoms within 3.07 Å. An atom is disturbed if its neighbours lie, as a root mean square, over a tenth of the shortest bond from their places in either grain. The grains are distorted even in their middles, so the bicrystal's two boundaries interact. ", "lattice_constants_A": [3.235, 3.235, 3.181], "energy_J_m2": 1.707, "excess_volume_A3_per_A2": 0.17, "repeat's_area_A2": 54.6, "the_boundary's_plane_is": "no mirror or glide plane", "disturbed_atoms_per_nm2": 47.7, "net_bonds_missing_per_nm2": 3.7, "shortest_distances_A": {"bicrystal": {"Mo–Mo": 3.04, "Mo–P": 2.26, "P–P": 2.13}, "bulk": {"Mo–Mo": 3.18, "Mo–P": 2.45, "P–P": 3.18}}}, "its_electrons": {"method": "r²SCAN", "percent_reflected_at_0.15_eV_below_the_Fermi_level_at_it_and_0.15_eV_above": [63, 64, 64], "least_and_most_Bader_charge_e": {"between_the_crystals": {"Mo": [0.69, 0.87], "P": [-1.0, -0.5]}, "in_the_lower_crystal": {"Mo": 0.81, "P": -0.81}}}, "structure": {"repeat_in_the_plane_A": [[3.2352, 0.0, 0.0], [0.0, 16.8647, 0.0]], "lower_crystal": {"fills_the_heights_below_A": 3.759, "vectors_A": [[-3.2352, 0.0, 0.0], [0.0, -16.8647, 0.0], [1.6176, 6.9321, 0.5285]], "atoms_A": [["Mo", 3.235, 8.751, 5.432], ["P", 1.618, 7.561, 6.842]]}, "atoms_between_A": [["Mo", 1.618, 4.811, 3.855], ["P", 0.0, 6.622, 4.191], ["Mo", 0.0, 11.764, 4.369], ["P", 1.618, 13.583, 4.727], ["Mo", 1.618, 1.804, 4.927], ["P", 0.0, 3.604, 5.264], ["Mo", 0.0, 8.75, 5.414], ["P", 1.618, 10.582, 5.748], ["Mo", 1.618, 15.684, 5.984], ["P", 0.0, 0.602, 6.378], ["Mo", 0.0, 5.727, 6.48], ["P", 1.618, 7.539, 6.794], ["Mo", 1.618, 12.71, 7.004], ["P", 0.0, 14.538, 7.429], ["Mo", 0.0, 2.726, 7.564], ["P", 1.618, 4.515, 7.909], ["Mo", 1.618, 9.683, 8.001], ["P", 0.0, 11.532, 8.355], ["Mo", 0.0, 16.619, 8.7], ["P", 1.618, 1.535, 9.009], ["Mo", 1.618, 6.66, 9.086], ["P", 0.0, 8.482, 9.333], ["Mo", 0.0, 13.635, 9.674], ["Mo", 1.618, 3.633, 10.216], ["P", 1.618, 15.353, 10.359], ["P", 0.0, 5.381, 10.429], ["Mo", 0.0, 10.544, 10.575], ["P", 1.618, 12.351, 11.037], ["Mo", 1.618, 0.711, 11.286], ["Mo", 0.0, 7.589, 11.588], ["P", 1.618, 9.444, 11.956], ["P", 0.0, 2.338, 11.98], ["Mo", 0.0, 15.276, 12.453], ["Mo", 0.0, 4.544, 12.726], ["P", 1.618, 6.294, 12.863], ["P", 1.618, 13.436, 12.867], ["P", 1.618, 16.75, 13.665], ["Mo", 0.0, 9.871, 13.681], ["Mo", 1.618, 2.337, 14.127], ["P", 0.0, 7.71, 14.353], ["Mo", 0.0, 12.988, 14.624], ["P", 1.618, 11.155, 14.954], ["Mo", 1.618, 6.08, 15.204], ["P", 0.0, 3.951, 15.217], ["Mo", 0.0, 16.074, 15.446], ["P", 1.618, 14.278, 15.958], ["Mo", 1.618, 9.005, 16.187], ["P", 0.0, 7.213, 16.71], ["Mo", 0.0, 2.105, 16.698], ["P", 1.618, 0.316, 16.955], ["Mo", 1.618, 12.061, 17.227], ["P", 0.0, 10.238, 17.598], ["Mo", 0.0, 5.079, 17.758], ["P", 1.618, 3.278, 18.088], ["Mo", 1.618, 15.067, 18.268], ["P", 0.0, 13.263, 18.616], ["Mo", 0.0, 8.109, 18.902], ["P", 1.618, 6.265, 19.185], ["Mo", 1.618, 1.173, 19.32], ["P", 0.0, 16.244, 19.675], ["Mo", 0.0, 11.129, 19.871], ["P", 1.618, 9.332, 20.257], ["Mo", 1.618, 4.164, 20.399], ["P", 0.0, 2.354, 20.739], ["Mo", 0.0, 14.127, 20.91], ["P", 1.618, 12.315, 21.278], ["Mo", 1.618, 7.18, 21.46], ["P", 0.0, 5.362, 21.809], ["Mo", 0.0, 0.248, 21.987], ["P", 1.618, 15.303, 22.332], ["Mo", 1.618, 10.185, 22.531], ["P", 0.0, 8.372, 22.874]], "upper_crystal": {"fills_the_heights_above_A": 22.954, "vectors_A": [[3.2352, 0.0, 0.0], [0.0, 16.8647, 0.0], [-1.6176, -6.9321, 0.5285]], "atoms_A": [["Mo", 0.0, 8.114, 18.814], ["P", 1.618, 9.304, 20.223]]}}, "notes_on_the_results": {"doubts": ["Few or none of the search's random starts led straight to this form, so a lower one may well exist.", "The bicrystal in which it was searched was distorted even in its grains' middles, so thicker grains may have another form."]}, "run_times": ["r²SCAN relaxation between two leads, in our DFT code (124 atoms): 216 s on 32 vCPUs (AMD EPYC 9755).", "r²SCAN transmission in our DFT code (186 atoms): 136 s on one H100.", "PBEsol transmission in our DFT code (186 atoms): 112 s on one H100.", "LAK transmission in our DFT code (186 atoms): 164 s on one H100."]}